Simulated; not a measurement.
{"formula": "Co21Ga2B6", "space_group": "Fm-3m", "property": "relaxed structure and formation energy", "method": {"name": "r²SCAN", "program": "dft", "known_error": "On magnetic metals in our tests, it missed measured formation enthalpies by 0.08 eV per atom and volumes by 2% on average."}, "notes": ["A learned potential took the relaxation's first steps, and DFT finished it. No distortion of lower symmetry was looked for, except any that an order of spins or orbitals brings, so the crystal may be unstable against one.", "The hull is built from a list of measured and predicted phases of these elements, in the same method. Most of those were relaxed by a learned potential and then loosely by DFT, which in a few left the potential's cell as it was.", "In our tests the cohesive energies of 22 transition metals missed by 0.4 eV per atom on average, and a compound carries its elements' errors in proportion.", "The states at the Fermi level are averaged over about 0.1 eV.", "A label such as Co1 counts that element's sites, in the structure's order.", "Our list of phases has no other structure of this formula, so none was compared.", "r²SCAN puts the magnetic metals Cr, Fe and Co too low in energy beside many of their compounds, so one that has been made can seem unstable, most of all where that element is among its competing phases. In our tests, the formation energies of CoSb, Co₂P, Zr₂Co, HfCo₂, FeGe, FeSi and Cr₃Si lay about 0.1 to 0.2 eV per atom above measured ones, but those of Pt's alloys with Cr or Fe (CrPt₃, FePt, FePt₃ and Fe₃Pt) lay about as far below.", "r²SCAN can give a metal moments that are too large, or that the real one lacks, and can choose the wrong order."], "structure": {"cell": {"a": 10.395}, "sites": [["Co", "4a", 0, 0, 0], ["Co", "32f", 0.3818, 0.3818, 0.3818], ["Co", "48h", 0, 0.1703, 0.1703], ["Ga", "8c", 0.25, 0.25, 0.25], ["B", "24e", 0.2779, 0, 0]], "relaxed_in": "r²SCAN", "before_relaxation": {"source": "a calculated one from the Materials Project", "space_group": "Fm-3m", "cell": {"a": 10.463}, "sites": [["Co", "4a", 0, 0, 0], ["Co", "32f", 0.3823, 0.3823, 0.3823], ["Co", "48h", 0, 0.1683, 0.1683], ["Ga", "8c", 0.25, 0.25, 0.25], ["B", "24e", 0.277, 0, 0]]}}, "values": {"formation_energy_eV_per_atom": -0.111, "energy_above_hull_meV_per_atom": 33, "cohesive_energy_eV_per_atom": 5.01, "band_gap_eV": 0.0, "states_at_fermi_level_per_eV_per_atom": 0.89, "unenhanced_sommerfeld_coefficient_mJ_per_K2_per_mol_of_atoms": 2.1, "density_g_per_cm3": 8.53, "volume_Å3_per_atom": 9.68, "magnetic_order": "ferromagnetic", "kind_of_order_is_decided_in_this_method": true, "net_moment_μB_per_formula_unit": 25.96, "dimensions_of_bonding": 3, "is_polar": false, "nearest_neighbours_Å": {"Co–B": 2.05, "Co–Co": 2.34, "Co–Ga": 2.37}, "neighbours": {"Co1": "12 Co at 2.50 Å [cuboctahedron]", "Co2": "3 B at 2.05 Å, 1 Ga at 2.37 Å and 9 Co (3 at 2.46 and 6 at 2.58 Å)", "Co3": "2 B at 2.09 Å (155° apart), 10 Co (1 at 2.34, 5 at 2.50 and 4 at 2.58 Å) and 2 Ga at 2.85 Å", "Ga": "16 Co (4 at 2.37 and 12 at 2.85 Å)", "B": "8 Co (4 at 2.05 and 4 at 2.09 Å) [BCo₈ square antiprism]"}, "lowest_mixture_of_other_formulas": [{"formula": "Co", "share_of_atoms": 0.448}, {"formula": "CoB", "space_group": "Pnma", "share_of_atoms": 0.414, "formation_energy_eV_per_atom": -0.287, "structure_is_from": "the Materials Project"}, {"formula": "CoGa", "space_group": "Pm-3m", "share_of_atoms": 0.138, "formation_energy_eV_per_atom": -0.189, "structure_is_from": "the Materials Project"}], "energy_above_that_mixture_meV_per_atom": 33}, "notes_on_the_results": {"notes": ["The formation energy is relative to ferromagnetic fcc Co (lower in r²SCAN than its usual form), α-Ga and α-rhombohedral B.", "The relaxed crystal is itself among the listed phases, one from the Materials Project, and the Materials Project or the COD lists a sample in its space group."]}, "run_times": {"relaxation_and_ground_state": ["r²SCAN single point, 6 runs (29 atoms): from 17 s (6×6×6 k-mesh, light settings) to 9.1 min (7×7×7 k-mesh, spin-polarised) on 4 vCPUs, summing to 16 min.", "r²SCAN single point, 4 runs (spin-polarised): from 28 s (29 atoms, 7×7×7 k-mesh) to 11 min (29 atoms, 6×6×6 k-mesh, light settings) on 16 vCPUs (AMD EPYC), summing to 15 min.", "r²SCAN single point, 2 runs (29 atoms, 6×6×6 k-mesh, spin-polarised, light settings): 58 s to 8.6 min each on one H100 GPU.", "r²SCAN single point, 2 runs (29 atoms, 6×6×6 k-mesh, spin-polarised, light settings): 2.4 to 2.7 min each on 32 vCPUs (AMD EPYC).", "r²SCAN relaxation, 3 runs (29 atoms, 5×5×5 k-mesh, spin-polarised): from 87 s (8 steps) to 3.8 min (9 steps) on 16 vCPUs, summing to 7.3 min.", "r²SCAN single point, with its SCF unconverged, 3 runs (29 atoms, 6×6×6 k-mesh, spin-polarised, light settings): 4.7 to 10 min each on 4 vCPUs, summing to 21 min.", "r²SCAN single point with band energies (29 atoms, 7×7×7 k-mesh, bands at 47 k-points, spin-polarised): 43 s on 16 vCPUs (AMD EPYC).", "Together these used 11 vCPU-hours and 9.6 min of an H100."]}}